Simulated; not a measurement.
{"formula": "LaRh4Se8", "space_group": "R-3m", "property": "plasma frequency and Fermi velocity", "method": {"name": "r²SCAN", "program": "The DFT code and BoltzTraP2 26.3.1", "known_error": "In our tests on 28 metals, its plasma frequencies missed the measured ones by 13% in the median and were mostly too high, most of all in the magnets Fe and FeSn, at 1.7 and 2.6 times the measured."}, "notes": ["BoltzTraP2 interpolated the bands from 189 irreducible k-points. The sums over the Fermi surface are at 300 K, without spin–orbit coupling. The plasma frequency is Drude's, unscreened. All electrons are taken to have one mean free path λ, which isn't calculated. Correlations that make electrons heavier are left out."], "caution": "The crystal's structure or ground state is in some doubt; see the notes after the results.", "values": {"plasma_frequency_eV": 1.32, "rms_fermi_velocity_1e5_m_per_s": 1.45, "resistivity_times_mean_free_path_1e-16_ohm_m2": 44.6, "lowest_plasma_frequency_eV": 1.01, "highest_plasma_frequency_eV": 1.44, "resistivity_times_mean_free_path_along_best_axis_1e-16_ohm_m2": 38.1, "resistivity_times_mean_free_path_along_worst_axis_1e-16_ohm_m2": 67.3}, "structure": {"cell": {"a": 7.51, "c": 18.878}, "sites": [["La", "3a", 0, 0, 0], ["Rh", "3b", 0, 0, 0.5], ["Rh", "9d", 0.5, 0, 0.5], ["Se", "6c", 0, 0, 0.2347], ["Se", "18h", 0.163, 0.837, 0.5662]], "relaxed_in": "r²SCAN", "starting_structure": "a calculated one from the Alexandria database"}, "ground_state": {"method": "r²SCAN", "program": "dft", "energy_above_hull_meV_per_atom": 89, "magnetic_order": "none", "kind_of_order_is_decided_in_this_method": false}, "notes_on_the_results": {"notes": ["The plasma frequency is 1.44 eV in the ab plane and 1.01 along c, with a root mean square of 1.32. On their own k-mesh, these sums have 0.75 states per eV and atom at the Fermi level.", "The resistivity times λ is 38.1 × 10⁻¹⁶ Ω m² in the ab plane and 67.3 along c, with a harmonic mean of 44.6.", "The remaining notes are on the crystal's structure and ground state.", "The magnetic order is undecided, since the lowest states are too close to rank with confidence.", "The ground state's Fermi level lies about 0.1 eV below a gap of about 0.9 eV, with 1 hole between them for every 13 atoms."]}, "run_times": {"this_property": ["r²SCAN single point with band energies, 5 runs (13 atoms, 196 k-points): from 8 s (bands at 32 k-points) to 52 s (bands at 320 k-points) on 16 vCPUs (Intel Xeon), summing to 2.4 min.", "BoltzTraP2, band interpolation and Boltzmann transport, 3 runs (13 atoms, 5 bands): from 3 s (32 irreducible k-points) to 3 s (189 irreducible k-points) on 4 vCPUs (Intel Xeon), summing to 9 s.", "Together these used 39 vCPU-minutes."]}}